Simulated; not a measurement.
{"step": "CH2CCH* → CH2C* + CH*", "face": "tetragonal MoSi₂(110)", "about": "Part of a network of reactions for the thermal atomic layer deposition of MoSi2 on itself. The slab was cut from the crystal at rev-vdW-DF2's lattice (a = 3.215, c = 7.867 Å), and is 6.8 Å thick, with its lowest 50% of atoms held and Mo and Si outermost. In rev-vdW-DF2 its surface energy is 8% above that of the lowest face that was tried, (112), at chemical potentials midway between those of the film's equilibria with its two neighbouring solids. In rev-vdW-DF2's tests of this slab with Cl, CO and an adatom, a finer k-mesh than the energies' moved an energy of adsorption by up to 0.005 eV (0.2%), a wider cell (where the site was the same) by 0.007 eV (0.3%), and more held layers by 0.04 eV (2.1%), where the percentages are of those energies' mean size. The film is taken to be this form of the crystal, though it may grow in another, or be amorphous.", "method": "Plane-wave PAW DFT in our DFT code. rev-vdW-DF2 made the structures and vibrations, from starts that learned potentials proposed, and r²SCAN+rVV10, optB88-vdW and RPBE are single points on those structures. optB88-vdW is close kin to rev-vdW-DF2, so their agreement shows little, and RPBE has no dispersion, so it binds large fragments too weakly. A star marks what is adsorbed. Each fragment is alone in its cell on a clean face, where a film that grows is crowded and rough. Energies are electronic, with no zero-point energy unless they say so. The slab is Mo28Si56, with its lowest 42 atoms held, in a cell of 1.25 nm² by 25 Å, with a dipole correction. Its k-mesh is 2×2 shifted for structures and 3×3 for energies, which are extrapolated from a Gaussian smearing of 0.2 eV. Each energy had a search for lower electronic states. rev-vdW-DF2's also tested for a magnet, and the other methods have spin only where it found one. Wavenumbers are with the slab held still, so by the reduced mass the stretch of a bond to one of its atoms is too low, by up to about half where that atom is much the lighter. Reactants and products are each at their lowest found, and apart, from runs that aren't among those timed here. Atoms count as bonded within 1.22 times the sum of their covalent radii plus 0.1 Å, and hollows of different stacking aren't told apart.", "search": "The learned potential PET-MAD began 18 scans and 40 guesses with the bonds half made, and refined the lowest, which it also tried at 24 other places. Another learned potential climbed from 32 copies of the lowest tops. DFT tried 3 of the lowest paths, and a lower one may exist. Moves between sites and conformers are taken to be faster than the step. One calculator jumped between all these structures, which is the likely cause of any warning on its trajectory's energy.", "known_errors": ["Against 15 barriers of small molecules on Ru, Rh, Ir and NiAl, derived from measurements (three are those of functionals that match molecular beams, one of them RPBE), the mean absolute error was 0.41 eV (46% of the mean size) in rev-vdW-DF2, 0.50 (55%) in r²SCAN+rVV10, 0.35 (39%) in optB88-vdW and 0.16 (18%) in RPBE. On average rev-vdW-DF2 put the 7 from the gas 0.56 eV (77%) too low, the 5 splittings on the surface 0.29 eV (31%) too low and the 3 recombinations 0.28 eV (22%) too high. In rev-vdW-DF2, 29 differences between them of over 0.2 eV (0.87 on average) were 58% off, and 86% had the right sign. So rev-vdW-DF2 missed our pass mark (0.2 eV and 25%, with differences under 50% off and 85% right in sign). RPBE met it. Trends between faces are barely tested. No measured case had a halogen, a precursor or a large ligand, or was on Mo or a silicide.", "A random 162 steps were searched again on PET-MAD alone, about three times as hard and from another seed. In rev-vdW-DF2 its top was over 0.1 eV lower (about 14% of a typical barrier) in 24, and that much higher in 11. Only 10 of the lower ones were converged saddles that lead to the products, and those were at most 0.5 eV lower.", "As a test of the program alone, VASP made r²SCAN+rVV10 single points on the same structures for 1099 steps of smaller fragments without spin. Its barriers differed from our DFT code's by a mean 0.004 eV (0.6% of their mean size), and by at most 0.03."], "outcome": "The top is a saddle that was converged on DFT's forces, with a negative curvature along its mode. DFT relaxations from its two sides gave the structures before and after it. Those could stop at 0.05 eV/Å, so either may be a shelf and no true minimum.", "top_above_the_reactants_eV": {"rev-vdW-DF2": 1.42, "r²SCAN+rVV10": 1.49, "optB88-vdW": 1.37, "RPBE": 1.23, "range": "0.26 eV, 19% of their mean size (0.12 eV without RPBE)"}, "reaction_energy_eV": {"rev-vdW-DF2": -0.84, "r²SCAN+rVV10": -1.05, "optB88-vdW": -0.87, "RPBE": -0.81, "range": "0.24 eV, 27% of their mean size (0.21 eV without RPBE)", "signs": "agree"}, "rates": {"about": "By transition-state theory, at kT/h over the highest in free energy of the top and the two sides, with no tunnelling, diffusion or count of equivalent paths. Where two fragments meet, a constant is per site, and is to be multiplied by both coverages. The adsorbate's atoms vibrate harmonically on a rigid slab, with imaginary modes and those under 50 cm⁻¹ raised to that, which understates the entropy of what is loosely bound.", "°C": [200, 300, 400], "forward": {"rev-vdW-DF2_zero_point_change_to_the_top_eV": -0.12, "rev-vdW-DF2_prefactor_over_the_top_at_300_°C_per_s": "8.5e+13", "log10_rate_constant_per_s": {"rev-vdW-DF2": [0.0, 2.5, 4.3], "r²SCAN+rVV10": [-0.7, 1.9, 3.8], "optB88-vdW": [0.5, 3.0, 4.7], "RPBE": [2.0, 4.2, 5.8], "range": [2.7, 2.3, 2.0], "range_without_RPBE": [1.2, 1.1, 0.9]}}, "backward": {"rev-vdW-DF2_zero_point_change_to_the_top_eV": -0.07, "rev-vdW-DF2_prefactor_over_the_top_at_300_°C_per_s": "5.5e+13", "log10_rate_constant_per_s": {"rev-vdW-DF2": [-9.8, -5.6, -2.6], "r²SCAN+rVV10": [-12.6, -8.0, -4.7], "optB88-vdW": [-9.5, -5.3, -2.4], "RPBE": [-7.3, -3.6, -0.9], "range": [5.3, 4.4, 3.8], "range_without_RPBE": [3.1, 2.7, 2.3]}}}, "in_rev-vdW-DF2": {"apart": {"CH2CCH*": "C to 1 Mo and 1 Si (×2); C to 1 Mo", "CH*": "C to 2 Mo and 2 Si", "CH2C*": "C to 1 Mo and 2 Si; C to 1 Mo"}, "along_the_path": {"before": {"eV_against_the_top_on_the_structures_mesh": -0.52, "parting_C1–C3_Å": 1.41, "bonded": "C to 1 Mo and 1 Si (×2)"}, "top": {"eV_against_the_top_on_the_structures_mesh": 0.0, "parting_C1–C3_Å": 2.01, "bonded": "C to 1 Mo and 2 Si; C to 1 Mo"}, "after": {"eV_against_the_top_on_the_structures_mesh": -2.07, "parting_C1–C3_Å": 4.99, "bonded": "C to 2 Mo and 2 Si; C to 1 Mo and 2 Si; C to 1 Mo"}}, "at_the_top": {"bonds_to_the_slab_Å": {"C1–Si(s)": [1.91, 1.91], "C1–Mo(s)": [2.34], "C3–Mo(s)": [1.99]}, "own_bonds_Å": {"C1–H2": 1.09, "C3–C4": 1.33, "C4–H5": 1.09, "C4–H6": 1.1}, "bader_charge_e": -1.76, "bader_charges_e": {"C1": -1.49, "H2": 0.08, "C3": -0.4, "C4": -0.06, "H5": 0.05, "H6": 0.06}, "work_function_eV": {"clean": 4.45, "with_it": 4.25}, "d_band_centre_of_the_bonded_atoms_when_clean_eV": -0.11, "largest_move_of_a_slab_atom_Å": 0.13, "wavenumbers_cm-1": "254i 55 172 300 342 387 436 508 604 735 763 861 940 1330 1575 3017 3068 3096", "structure_Å": "C1 0.00 0.00 1.26; H2 -0.05 -0.29 2.32; C3 0.34 1.85 1.97; C4 0.36 1.97 3.29; H5 0.22 1.15 4.00; H6 0.52 2.96 3.71; Si(s) 1.29 -0.63 0.01; Si(s) -1.44 -0.11 0.01; Mo(s) 0.37 1.92 -0.02"}}, "run_times": ["a search for a fragment's poses with the learned potential PET-MAD (90 atoms): 561 s on 16 vCPUs (Intel Xeon).", "a search for a step's saddles with the learned potential PET-MAD (90 atoms): 691 s on 16 vCPUs (Intel Xeon).", "rev-vdW-DF2 search for a saddle and its ends in our DFT code, with the learned potential PET-MAD choosing the steps, 2 runs (90 atoms): 483 to 1,554 s each on 16 vCPUs (AMD EPYC, Intel Xeon).", "rev-vdW-DF2 relaxation of a slab in our DFT code (84 atoms): 23 s on 16 vCPUs (AMD EPYC).", "rev-vdW-DF2 single point on a slab in our DFT code, with a search for lower electronic states, 3 runs (84 to 90 atoms): 23 to 313 s each on 16 vCPUs (AMD EPYC, Intel Xeon).", "r²SCAN+rVV10 single point on a slab in our DFT code, with a search for lower electronic states, 2 runs (84 to 90 atoms): 89 to 262 s each on 16 vCPUs (AMD EPYC, Intel Xeon).", "optB88-vdW single point on a slab in our DFT code, with a search for lower electronic states, 2 runs (84 to 90 atoms): 34 to 104 s each on 16 vCPUs (AMD EPYC, Intel Xeon).", "RPBE single point on a slab in our DFT code, with a search for lower electronic states, 2 runs (84 to 90 atoms): 35 to 37 s each on 16 vCPUs (AMD EPYC).", "searches for saddles and their ends with a learned potential, and not DFT (90 atoms): 22 s on one shared H100.", "rev-vdW-DF2 force constants of an adsorbate by finite differences in our DFT code (90 atoms): 906 s on 16 vCPUs (Intel Xeon)."]}